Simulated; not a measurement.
{"formula": "Ni2S3", "space_group": "R-3c", "property": "magnetocrystalline anisotropy and orbital moments", "method": {"name": "r²SCAN with spin–orbit coupling, in the projected form, by second variation, summed by tetrahedra, without the spins' canting", "program": "dft", "known_error": "On 20 ferromagnetic metals in our tests, given their measured structures and orders, it had the measured easy direction for 16 and the anisotropy constant within a factor of two for 10, but another order can reverse its sign. r²SCAN has no unique form for spins that can tilt. On 60 random magnets with small cells, in the DFT code but with smearing, older PAW data and coarser k-meshes, the spin–orbit part in its multicollinear form, which we trust less, differed from the projected form's by a median of 21%, and had the other sign for 6."}, "notes": ["The anisotropy is for 0 K, and includes the dipolar energy. We haven't tested the orbital moments against measurements.", "The remaining notes are on the crystal's structure and ground state.", "Without a U, r²SCAN can turn an insulating sulfide or selenide with moments into a metal, as r²SCAN did GaV₄S₈ in our tests, though most such metals had no gap in HSE06 either."], "caution": "The crystal's structure or ground state is in some doubt; see the notes after the results.", "structure": {"cell": {"a": 5.79, "c": 15.363}, "sites": [["Ni", "12c", 0, 0, 0.1529], ["S", "18e", 0.3058, 0, 0.25]], "relaxed_in": "r²SCAN", "starting_structure": "a calculated one from the Alexandria database"}, "values": {"anisotropy_constant_MJ_per_m3": -0.36, "anisotropy_energy_meV_per_magnetic_atom": -0.084, "easy_plane_at_right_angles_to": "c", "direction_is_clear_of_the_k_point_error": true, "orbital_moments_μB": {"spins along c": {"Ni": 0.028}, "spins along a": {"Ni": 0.032}}}, "ground_state": {"method": "r²SCAN", "program": "dft", "energy_above_hull_meV_per_atom": 94, "magnetic_order": "antiferromagnetic"}, "notes_on_the_results": {"notes": ["In the calculated order, spins are opposed in all of the Ni–Ni pairs at 2.98 Å and in all at 3.37 Å. The real crystal's pattern can be another.", "Spin–orbit coupling is added to the collinear state by second variation. In r²SCAN the spin moments within atomic spheres are Ni ±0.59 μB.", "The spins lie in the plane at right angles to c. Along c they cost 0.084 meV per magnetic atom more, so K = −0.361 MJ/m³, to within about 0.021 from the k-points and how they are summed.", "In meV per magnetic atom, the energy along a less that along c is made of −0.074 from spin–orbit coupling in second variation with smearing, −0.010 from removing the smearing and +0.000 from the dipolar fields between the atoms (without a sample's shape). Half the change in each element's spin–orbit energy is Ni −0.056, S −0.017. That splits what two elements cause together equally between them, and would add up to the first part if second order were exact.", "Orbital moments are means over a site's atoms, projected on orthogonalised (Löwdin) atomic orbitals, in second variation, and positive where parallel to the atom's spin.", "The dipolar part is summed over the spin density of the run without spin–orbit coupling. It leaves out each atom's field on itself, taking an atom to be all the points that lie nearest to it.", "In its projected form, r²SCAN sees the spin density only along the direction that is being tested, so a tilt of the spins away from that direction has no exchange field. Symmetry lets the spins cant when they lie along some of these directions. The projected form leaves out the energy of that canting, which can exceed the whole anisotropy, and reverse its sign.", "The finest k-mesh has 8,640 points. The directions' energies are summed on it by tetrahedra, which have no smearing but converge more slowly with the k-mesh. The density, the spin and orbital moments and the elements' shares have a Gaussian smearing of 0.1 eV. The PAW data and the cutoff, of 528 eV, are the defaults of the DFT code.", "The remaining notes are on the crystal's structure and ground state.", "DFT often gives a metal weak moments that the real one lacks, so this one's may not be real."]}, "run_times": {"this_property": ["r²SCAN single point (10 atoms, 320 k-points, spin-polarised): 44 s on 4 vCPUs (Intel Xeon).", "NumPy and SciPy, dipolar sum over the spin density: 9 s on 4 vCPUs (Intel Xeon).", "r²SCAN single point with force-theorem magnetic anisotropy, continued from the converged state, 2 runs (10 atoms, 320 k-points, spin-polarised): 5.5 min (2,560-point k-mesh for the non-self-consistent bands) and 11 min (8,640-point k-mesh for the non-self-consistent bands) on 4 vCPUs (Intel Xeon).", "Together these used 68 vCPU-minutes."]}}